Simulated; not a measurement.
{"formula": "CoGe", "space_group": "P2_13", "property": "phonon-limited electrical resistivity", "method": {"name": "An attempt at harmonic phonons and their coupling to the electrons by linear response in r²SCAN, without spin–orbit coupling, and then at the Boltzmann equation, whose result our own script scales to the converged plasma energy", "program": "dft", "known_error": "In our tests it gave 0.35 to 1.6 times the measured resistivities of 37 compounds, and typically 0.85 times."}, "notes": ["The remaining notes are on the crystal's structure and ground state.", "A real form can lie above another if it is made at high pressure or temperature. DFT can also misrank two forms, as r²SCAN puts rutile above anatase, and hcp Co above bcc.", "r²SCAN puts the magnetic metals Cr, Fe and Co too low in energy beside many of their compounds, so one that has been made can seem unstable, most of all where that element is among its competing phases."], "caution": "Some of these results are doubtful; see the notes after them.", "values": {"resistivity_300K_microohm_cm": null}, "structure": {"cell": {"a": 4.587}, "sites": [["Co", "4a", 0.1138, 0.1138, 0.1138], ["Ge", "4a", 0.4103, 0.4103, 0.4103]], "relaxed_in": "r²SCAN", "starting_structure": "a calculated one from the Materials Project"}, "ground_state": {"method": "r²SCAN", "program": "dft", "energy_above_hull_meV_per_atom": 84, "magnetic_order": "antiferromagnetic", "kind_of_order_is_decided_in_this_method": false}, "notes_on_the_results": {"notes": ["No value is given. The ground state has moments, which a run in PBEsol didn't keep, and this calculation is of the crystal without them.", "It is a semimetal or a poor metal, with a plasma energy of 0.8 eV in r²SCAN, whose few carriers depend too much on the functional and the mesh. The run's numbers follow all the same. They may be far off.", "The DFT code relaxed the crystal again in r²SCAN, where its volume is 0.4% smaller. Linear response gave its harmonic phonons and their coupling to the electrons, on a mesh that stands for a supercell 14 Å wide. The electrons' smearing of 0.4 eV, with which the phonons were calculated, can hide a weak charge-density wave. For the sums over the Fermi surface, the phonons and their coupling were interpolated onto a much denser mesh.", "By the Boltzmann equation, phonons give a perfect crystal 74.8 μΩ cm at 300 K.", "Carriers, in r²SCAN: a plasma energy of 0.85 eV, 0.26 states per eV per atom at the Fermi level, and a root mean square speed of 0.11 × 10⁶ m/s.", "Scattering: λ = 0.12, and λ_tr = 0.13 with each collision counted by how much it turns the current. Half of λ_tr comes from phonons under 20.8 meV. The lifetime, by Drude's formula, is 90.6 fs.", "In μΩ cm, the resistivity is 1207 λ_tr over the square of the plasma energy in eV, times 0.94 for how fully 300 K excites the phonons, and times 0.37 for the rest: the current favours the states that scatter least, and the bands change within kT of the Fermi level. With only the temperature and the phonons' excitation changed, as in Ziman's formula, it rises by 0.376% per K at 300 K, and falls to 9.3 μΩ cm at 77 K, where that formula errs high. Half of the resistivity at 77 K comes from phonons under 17.4 meV.", "The mean free path, weighted by the current, is 26.5 nm. A square wire 8 nm wide along an edge of the cubic cell would have 269 μΩ cm, if its walls scatter every electron diffusely. Wires in other directions may differ: in our two tests on cubic metals, they gave up to 7% more in NiAl, and about twice as much in ReO₃.", "By Drude's formula, the resistivity is scaled from the plasma energy on the Fermi surface's mesh to the converged one. The mean free path isn't scaled, and its change with the mesh isn't given. With an eighth of the points on the mesh for the Fermi surface, the resistivity comes out 10% lower, and the wire's differs by 8%. The density of states on the mesh for the Fermi surface is 26% above the converged one, so λ is probably about as much too high. The figure that is given for the states at the Fermi level is the converged one, and not the mesh's. The phonons' own mesh wasn't refined. The phonons were calculated directly at none of the wavevectors that would double the primitive cell, so an instability there could be missed.", "The remaining notes are on the crystal's structure and ground state.", "The crystal lies 84 meV per atom above another structure of this formula, one built by analogy with a form of NiGe, in space group Pnma.", "The magnetic order is undecided, since the lowest states are too close to rank with confidence. DFT often gives a metal weak moments that the real one lacks, so this one's may not be real.", "In its magnetic order, a distortion strains the crystal by up to 0.5% and shifts atoms by up to 0.02 Å, which is averaged out in the structure that is given."]}, "run_times": {"this_property": ["r²SCAN single point, 2 runs (8 atoms): 8 s (5×5×5 k-mesh) and 18 s (1,024 k-points) on 4 vCPUs (AMD EPYC).", "r²SCAN relaxation (8 atoms, 432 k-points, 4 steps): 16 s on 4 vCPUs (AMD EPYC).", "r²SCAN DFPT electron–phonon coupling with its ground state, Boltzmann resistivity and Eliashberg equations (8 atoms, 6×6×6 k-mesh, 3×3×3 q-mesh, 18×18×18 fine k- and q-mesh): 90 min on 60 vCPUs (Intel Xeon).", "Together these used 90 vCPU-hours."]}}